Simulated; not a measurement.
{"formula": "YAlO3", "space_group": "Pnma", "property": "elastic stiffness", "method": {"name": "r²SCAN, from the stresses under strains of about 1% with the atoms relaxed, at 0 K", "program": "dft", "known_error": "In our tests of r²SCAN on semiconductors and insulators without moments, the bulk modulus was typically 6% from the measured one (167 crystals), and the shear modulus 4%, mostly too high (57)."}, "notes": ["The constants are the independent ones, in Voigt's notation, with x along a and y in the plane of a and b.", "The first three moduli are a polycrystal's, as Hill's means of Reuss's and Voigt's bounds, and they give the sound speeds and the Debye temperature. The hydrostatic bulk modulus is a single crystal's, in the limit of zero pressure. The minimum conductivity is Cahill's estimate of what vibrations alone would carry in the same solid fully disordered, at high temperature, and isn't the crystal's.", "An elastically stable crystal can still have unstable vibrations.", "The remaining notes are on the crystal's structure and ground state.", "The gap in r²SCAN is typically 20 to 30% too narrow, by our tests."], "structure": {"cell": {"a": 5.326, "b": 7.378, "c": 5.18}, "sites": [["Y", "4c", 0.0528, 0.25, 0.4879], ["Al", "4a", 0, 0, 0], ["O", "4c", 0.4783, 0.25, 0.584], ["O", "8d", 0.2066, 0.5443, 0.7063]], "relaxed_in": "r²SCAN", "starting_structure": "a calculated one from the Materials Project"}, "values": {"bulk_modulus_GPa": 210, "shear_modulus_GPa": 125, "young_modulus_GPa": 314, "poisson_ratio": 0.25, "elastically_stable": true, "elastic_constants_GPa": {"C11": 317, "C12": 137, "C13": 131, "C22": 358, "C23": 147, "C33": 389, "C44": 147, "C55": 106, "C66": 170}, "density_g_per_cm3": 5.35, "hydrostatic_bulk_modulus_GPa": 209, "bulk_modulus_bounds_GPa": [209, 211], "shear_modulus_bounds_GPa": [123, 128], "universal_anisotropy_index": 0.23, "bulk_over_shear_modulus": 1.67, "young_moduli_along_x_y_z_GPa": [247, 274, 308], "linear_compressibilities_along_x_y_z_per_TPa": [1.95, 1.49, 1.35], "longitudinal_sound_speed_km_per_s": 8.39, "transverse_sound_speed_km_per_s": 4.84, "mean_sound_speed_km_per_s": 5.38, "debye_temperature_K": 739, "minimum_lattice_thermal_conductivity_W_per_m_K": 2.1}, "measured": ["The measured bulk modulus is 192 GPa, from the unit cell's compression (quoted by Ardit, Journal of Physics and Chemistry of Solids, 2015).", "The measured longitudinal speed of sound is 8.13 km/s, at room temperature, from the elastic moduli and density (assessed by Mousatov and Hartnoll, arXiv:1908.04792, 2019).", "Crystals usually soften as they warm, so a modulus that is measured at room temperature tends to lie below the true one at 0 K.", "Measured: bulk modulus 192 GPa (GdFeO3-type perovskite, isothermal, from high-pressure compression).", "Measured: bulk modulus 192 GPa.", "Measured: density 5.35 g/cm³ (orthorhombic, single crystal, undoped).", "Measured: density 5.35 g/cm³ (orthorhombic perovskite).", "Measured: density 5.37 g/cm³ (298 K, Ce-activated).", "Measured: longitudinal speed of sound 8.127 km/s (isotropic value from measured K).", "Measured: transverse speed of sound 4.57 km/s (perovskite structure, polycrystal)."], "ground_state": {"method": "r²SCAN", "program": "dft", "energy_above_hull_meV_per_atom": 0, "magnetic_order": "none"}, "run_times": {"this_property": ["r²SCAN relaxation in a fixed cell for the elastic constants, 3 runs (20 atoms, 96 k-points, 4 steps): 38 to 94 s each on 4 vCPUs, summing to 3.1 min.", "r²SCAN relaxation in a fixed cell for the elastic constants, 2 runs (20 atoms, 96 k-points): 11 s (1 step) and 17 s (4 steps) on 16 vCPUs (Intel Xeon).", "r²SCAN relaxation in a fixed cell for the elastic constants, 2 runs (20 atoms, 96 k-points): 5 s (4 steps) and 6 s (5 steps) on one H100 GPU.", "Together these used 20 vCPU-minutes and 12 s of an H100."]}}